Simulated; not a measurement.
{"material": "amorphous SiO₂/largely crystalline HfO₂ with an oxide layer of 75% Li and 25% Ca", "family": "dipole layers between amorphous silica and largely crystalline hafnia", "design": {"dopant": "Li", "codopant": "Ca", "share": 25}, "added_cations_1e14_per_cm2": {"Ca": 1.81, "Li": 5.44}, "method": "Learned potentials made this structure. NEP89 quenched the two films, and PET-MAD relaxed them, and then, with every mass set to 25 u, melted the middle of the stack at 5000 K, held it at 3200 K for 4.5 ps, cooled it to 1400 K in 9 ps and then to 100 K, and relaxed it. r²SCAN at 500 eV (PAW, Γ point, dipole correction) then relaxed it for up to 12 steps, towards 0.12 eV/Å. Atoms tagged 0 stayed where the potentials put them, and those tagged 2 moved as one body. The undoped stacks' and crystalline oxides' values were calculated beforehand in the DFT code, with the same PAW files. A threshold shift is the vacuum step of a blank, which is the same stack with a layer of HfO₂, less this stack's.", "check_against_measurements": "This method missed its check: for six elements, differences between mean shifts were 0.32 V off, where 0.25 was allowed and predicting no change gives 0.44. That supports a large change's direction, and not its size. The other quantities are unchecked. No measured shift was compared for Ca. No measured shift was compared for Li.", "limits": "There is no silicon channel, gate metal or fixed charge, and the layer was put at the interface by hand. The potentials have no explicit long-range electrostatics. PET-MAD's energies favour large dipoles more than r²SCAN's do, so it probably exaggerates differences between layers. The slab's free faces can set its gap. The melt's height is fixed by an assumed volume for each oxide, which the added thickness mostly repeats.", "note": "This is one small glass. Its step scatters from glass to glass by 0.6 to 1.2 V, depending on the layer, so only the mean of many is a prediction. A state's shares are as the DFT code divides it among the atoms, and another division would give other shares.", "zero_of_the_shifts": "The blank only adds HfO₂ to HfO₂, which should shift nothing, yet its vacuum step lies 0.26 ± 0.05 V from that of the stack with no layer, for an unknown cause. So the zero of these shifts is unsure by about that much, and those from the blank were mostly more negative than the measured ones.", "threshold_shift_of_all_cells_V": {"mean": -0.872, "standard_error": 0.086, "cells": 127, "mean_from_the_stack_with_no_layer": -0.613}, "r2SCAN": {"vacuum_step_hafnia_less_silica_eV": 0.223, "slab_gap_eV": 3.831, "highest_filled_state_shares": {"Si": 0.0, "O": 0.95, "Hf": 0.05, "Li": 0.0, "Ca": 0.0}, "lowest_empty_state_shares": {"Si": 0.25, "O": 0.66, "Hf": 0.02, "Li": 0.05, "Ca": 0.03}, "threshold_shift_V": -2.018, "largest_force_left_eV_per_angstrom": 0.096, "dopants": {"Ca": {"effective_coordination_number": 4.17, "oxygen_bond_angstrom": 2.323, "share_of_its_oxygens_on_Si": 0.86, "share_of_its_oxygens_on_Hf": 0.29}, "Li": {"effective_coordination_number": 3.01, "oxygen_bond_angstrom": 1.932, "share_of_its_oxygens_on_Si": 0.63, "share_of_its_oxygens_on_Hf": 0.58}}, "Si_O_Si_bridges": 39, "oxygens_on_one_Si": 18, "O_O_bonds": 0}, "structure_from_the_learned_potentials": {"cell_angstrom": [10.5, 10.5, 27.0], "elements": "Si O O Si O O Si O O O O O O O O O O O Si Si O Si O O O O Si Si O O Si O O Si Si O Si O Si Si O O O O Si Si O O O O O O O Si Si O O O Si Si Si O O Si O O O Si O O O Si O O O O Hf O O O O Hf O O O O Hf O O O O O O Hf O Hf O O Hf O O O O Hf Hf Hf Hf Hf O Hf Hf Hf Hf O Hf Hf Hf O Hf O O O O Hf O Hf O O O O O O O O O O Hf O O Hf O Hf O O Li Li O O Ca O O Li Ca Li Li Li O", "tags": "0010011010001101100100001001101110110010011110000110110111001001011101011112112111121122221212222122122211212111212211221112211122121222112221121111111111111", "positions_angstrom": [[9.808, 4.388, 5.8], [6.827, 3.411, 7.594], [1.089, 4.698, 12.164], [0.954, 9.727, 6.248], [6.502, 7.398, 5.252], [4.828, 6.692, 9.749], [2.906, 4.437, 8.872], [2.878, 5.903, 8.156], [8.525, 7.936, 9.546], [0.759, 0.532, 5.262], [5.803, 4.938, 5.804], [9.678, 7.114, 7.256], [4.826, 5.491, 12.312], [4.115, 1.396, 11.431], [9.866, 4.404, 7.415], [2.987, 8.338, 8.894], [10.24, 9.701, 14.528], [4.779, 7.23, 7.089], [6.358, 0.833, 6.236], [9.431, 9.214, 10.107], [8.28, 4.0, 5.406], [10.03, 7.358, 5.693], [0.396, 3.266, 5.308], [7.738, 0.859, 7.135], [5.981, 4.388, 10.157], [0.888, 8.255, 5.567], [6.811, 3.658, 5.998], [0.584, 5.935, 11.228], [2.626, 9.682, 11.011], [4.859, 0.7, 6.952], [10.386, 4.053, 8.946], [6.166, 10.224, 11.096], [4.208, 6.17, 15.966], [3.263, 0.778, 7.386], [5.805, 3.336, 8.888], [3.307, 4.636, 10.455], [3.914, 7.117, 8.432], [10.159, 9.804, 7.27], [5.754, 1.308, 11.193], [6.037, 6.415, 6.447], [4.265, 3.652, 8.413], [8.013, 0.913, 16.12], [6.019, 1.861, 9.607], [1.506, 3.705, 8.72], [4.752, 5.376, 10.733], [0.844, 1.93, 6.113], [7.196, 6.24, 7.606], [6.655, 10.052, 5.255], [10.175, 5.834, 5.126], [1.606, 1.646, 10.934], [10.431, 5.482, 9.824], [2.39, 1.992, 6.676], [0.475, 8.957, 9.689], [2.842, 0.741, 10.562], [7.415, 8.677, 5.649], [9.247, 9.7, 11.597], [9.589, 2.98, 9.788], [3.266, 0.83, 8.991], [9.21, 0.554, 7.782], [8.287, 7.394, 8.024], [1.13, 0.075, 14.638], [6.299, 2.237, 5.391], [8.869, 8.301, 5.005], [1.956, 8.479, 10.154], [10.222, 1.77, 7.312], [4.904, 3.678, 16.558], [6.609, 2.12, 12.251], [6.264, 4.282, 17.252], [7.6, 8.695, 7.291], [8.876, 0.104, 9.306], [2.43, 9.941, 6.916], [8.663, 6.312, 13.271], [2.688, 2.798, 17.445], [4.533, 0.727, 16.252], [7.51, 4.499, 16.276], [6.306, 9.163, 21.984], [2.971, 4.453, 16.446], [7.83, 8.746, 16.431], [2.807, 9.166, 21.986], [6.479, 2.968, 18.206], [6.458, 10.305, 14.237], [6.461, 9.043, 12.808], [7.916, 7.754, 13.185], [4.552, 6.76, 19.982], [2.909, 5.578, 18.259], [9.926, 5.567, 18.247], [4.55, 2.763, 21.558], [9.804, 6.724, 21.943], [1.054, 9.485, 20.173], [2.804, 3.911, 21.995], [7.944, 5.035, 12.783], [6.301, 1.47, 21.929], [2.492, 9.704, 14.73], [2.804, 0.1, 20.452], [1.046, 1.515, 19.973], [6.306, 0.101, 20.456], [4.55, 1.51, 19.972], [10.086, 6.677, 12.339], [9.805, 0.104, 20.459], [9.806, 9.168, 21.99], [9.666, 2.931, 17.319], [4.555, 9.483, 20.167], [8.054, 1.514, 19.976], [4.556, 8.017, 21.562], [3.073, 9.785, 16.655], [8.198, 1.755, 17.932], [1.051, 2.762, 21.563], [0.863, 5.462, 14.105], [6.299, 3.911, 21.985], [9.539, 9.711, 16.496], [6.393, 10.049, 16.313], [9.495, 4.712, 16.443], [8.057, 8.017, 21.563], [4.91, 8.697, 16.8], [6.302, 5.351, 20.462], [2.803, 5.352, 20.468], [4.443, 7.019, 17.823], [2.799, 4.437, 14.401], [1.055, 8.019, 21.568], [9.802, 1.472, 21.933], [5.98, 5.594, 18.176], [2.994, 0.377, 18.338], [1.75, 7.062, 10.914], [9.804, 5.354, 20.469], [8.057, 6.763, 19.98], [3.973, 6.431, 13.936], [9.547, 0.249, 18.287], [6.325, 0.408, 18.224], [8.055, 4.237, 20.176], [8.058, 9.486, 20.17], [10.474, 3.813, 14.898], [2.804, 6.724, 21.939], [2.16, 6.962, 13.797], [2.8, 1.469, 21.924], [1.053, 4.238, 20.181], [6.307, 6.721, 21.933], [1.042, 6.8, 17.913], [4.936, 8.049, 13.364], [4.549, 4.234, 20.17], [8.052, 2.765, 21.562], [9.801, 3.914, 21.995], [4.48, 1.878, 17.878], [1.076, 1.362, 13.683], [1.05, 6.765, 19.985], [6.843, 0.047, 9.223], [7.015, 3.916, 11.846], [2.696, 8.098, 17.782], [1.18, 5.597, 16.251], [9.984, 1.569, 11.469], [9.466, 6.198, 14.719], [1.007, 0.506, 16.268], [1.27, 1.552, 18.054], [2.474, 2.884, 12.666], [9.716, 8.706, 13.077], [6.975, 1.6, 14.038], [0.204, 2.205, 15.664], [0.102, 8.248, 17.132]]}, "structure_after_r2SCAN": {"cell_angstrom": [10.5, 10.5, 27.0], "elements": "Si O O Si O O Si O O O O O O O O O O O Si Si O Si O O O O Si Si O O Si O O Si Si O Si O Si Si O O O O Si Si O O O O O O O Si Si O O O Si Si Si O O Si O O O Si O O O Si O O O O Hf O O O O Hf O O O O Hf O O O O O O Hf O Hf O O Hf O O O O Hf Hf Hf Hf Hf O Hf Hf Hf Hf O Hf Hf Hf O Hf O O O O Hf O Hf O O O O O O O O O O Hf O O Hf O Hf O O Li Li O O Ca O O Li Ca Li Li Li O", "tags": "0010011010001101100100001001101110110010011110000110110111001001011101011112112111121122221212222122122211212111212211221112211122121222112221121111111111111", "positions_angstrom": [[9.808, 4.388, 5.8], [6.827, 3.411, 7.594], [1.17, 4.838, 12.06], [0.954, 9.727, 6.248], [6.502, 7.398, 5.252], [4.86, 6.767, 9.72], [2.935, 4.457, 8.902], [2.878, 5.903, 8.156], [8.533, 7.942, 9.54], [0.759, 0.532, 5.262], [5.803, 4.938, 5.804], [9.678, 7.114, 7.256], [5.074, 5.622, 12.241], [4.163, 1.47, 11.402], [9.866, 4.404, 7.415], [2.991, 8.372, 8.844], [10.443, 10.021, 14.358], [4.779, 7.23, 7.089], [6.358, 0.833, 6.236], [9.376, 9.245, 10.137], [8.28, 4.0, 5.406], [10.03, 7.358, 5.693], [0.396, 3.266, 5.308], [7.738, 0.859, 7.135], [6.06, 4.486, 10.071], [0.888, 8.255, 5.567], [6.811, 3.658, 5.998], [0.616, 6.027, 11.111], [2.659, 9.75, 10.98], [4.859, 0.7, 6.952], [10.404, 4.08, 8.94], [6.279, 10.389, 11.008], [4.462, 6.616, 15.763], [3.263, 0.778, 7.386], [5.816, 3.388, 8.872], [3.411, 4.681, 10.472], [3.914, 7.117, 8.432], [10.159, 9.804, 7.27], [5.799, 1.435, 11.172], [6.037, 6.415, 6.447], [4.265, 3.652, 8.413], [8.254, 1.364, 15.892], [6.035, 1.94, 9.58], [1.528, 3.742, 8.748], [4.857, 5.455, 10.69], [0.844, 1.93, 6.113], [7.196, 6.24, 7.606], [6.655, 10.052, 5.255], [10.175, 5.834, 5.126], [1.682, 1.763, 10.868], [10.414, 5.537, 9.748], [2.39, 1.992, 6.676], [0.452, 9.072, 9.796], [2.891, 0.812, 10.551], [7.415, 8.677, 5.649], [9.023, 9.686, 11.625], [9.632, 3.005, 9.797], [3.302, 0.846, 8.977], [9.21, 0.554, 7.782], [8.287, 7.394, 8.024], [1.306, 0.429, 14.459], [6.299, 2.237, 5.391], [8.869, 8.301, 5.005], [1.975, 8.564, 10.114], [10.222, 1.77, 7.312], [5.195, 4.136, 16.341], [6.598, 2.327, 12.201], [6.549, 4.736, 17.053], [7.6, 8.695, 7.291], [8.863, 0.115, 9.298], [2.43, 9.941, 6.916], [8.835, 6.387, 13.206], [2.993, 3.26, 17.291], [4.83, 1.184, 16.019], [7.827, 4.922, 16.115], [6.6, 9.663, 21.781], [3.241, 4.888, 16.268], [8.085, 9.16, 16.359], [3.102, 9.665, 21.783], [6.743, 3.432, 18.024], [6.771, 10.542, 14.069], [6.814, 9.262, 12.662], [7.989, 7.75, 13.189], [4.847, 7.26, 19.778], [3.206, 6.045, 18.058], [10.243, 6.026, 18.069], [4.845, 3.262, 21.355], [10.098, 7.224, 21.74], [1.349, 9.984, 19.969], [3.099, 4.411, 21.792], [8.256, 5.012, 12.783], [6.596, 1.969, 21.725], [2.719, 10.144, 14.515], [3.099, 0.6, 20.249], [1.341, 2.014, 19.77], [6.601, 0.6, 20.252], [4.845, 2.009, 19.769], [10.165, 6.844, 12.181], [10.1, 0.604, 20.255], [10.1, 9.667, 21.787], [9.947, 3.336, 17.205], [4.85, 9.982, 19.964], [8.349, 2.013, 19.773], [4.85, 8.516, 21.359], [3.354, 10.25, 16.437], [8.438, 2.192, 17.736], [1.346, 3.262, 21.36], [1.144, 5.783, 13.953], [6.594, 4.411, 21.782], [9.791, 10.117, 16.364], [6.663, 10.452, 16.139], [9.819, 5.109, 16.331], [8.352, 8.516, 21.36], [5.171, 9.14, 16.573], [6.597, 5.851, 20.258], [3.098, 5.851, 20.265], [4.725, 7.479, 17.624], [3.068, 4.806, 14.216], [1.35, 8.518, 21.364], [10.097, 1.972, 21.73], [6.256, 6.057, 17.955], [3.292, 0.84, 18.112], [1.806, 7.098, 10.757], [10.099, 5.854, 20.266], [8.352, 7.262, 19.777], [4.219, 6.774, 13.753], [9.804, 0.703, 18.088], [6.593, 0.868, 18.023], [8.35, 4.736, 19.972], [8.353, 9.985, 19.967], [10.885, 4.153, 14.861], [3.099, 7.223, 21.736], [2.404, 7.289, 13.531], [3.095, 1.969, 21.72], [1.348, 4.738, 19.977], [6.602, 7.22, 21.73], [1.358, 7.261, 17.723], [5.192, 8.328, 13.065], [4.844, 4.733, 19.967], [8.347, 3.265, 21.359], [10.096, 4.413, 21.792], [4.786, 2.329, 17.673], [1.137, 1.697, 13.489], [1.345, 7.265, 19.782], [6.866, 0.193, 9.21], [7.015, 4.129, 11.899], [2.981, 8.569, 17.559], [1.484, 6.067, 16.061], [10.116, 1.762, 11.578], [9.736, 6.459, 14.59], [1.215, 0.912, 16.063], [1.552, 2.059, 17.869], [2.644, 3.13, 12.554], [9.835, 8.801, 13.13], [7.168, 1.891, 13.968], [0.299, 2.538, 15.557], [0.389, 8.676, 16.926]]}, "run_times": ["melt and quench of 2 cells with the learned potential PET-MAD, 64 runs (157 atoms): 1,968 to 5,883 s each on 4 vCPUs (AMD EPYC, Intel Xeon).", "r²SCAN relaxation, 127 runs (157 atoms): 94 to 970 s each on 16 vCPUs (AMD EPYC, Intel Xeon).", "HSE06 single point, 4 runs (157 atoms): 369 to 795 s each on 16 vCPUs (AMD EPYC, Intel Xeon)."]}